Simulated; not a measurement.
{"formula": "ErAsSe", "space_group": "Pnma", "property": "optical response and colour of a metal", "method": {"name": "r²SCAN", "program": "our DFT code", "known_error": "In our tests on 21 metals, its reflectance near 633 nm missed the measured one by 4 percentage points in the median, but by 19 to 28 in copper, TiN and AuAl₂, and in an earlier test by 38 in VN."}, "notes": ["The spectrum is that of independent particles, without local fields or spin–orbit coupling. The free electrons' damping isn't calculated, but taken as 0.1 eV. The transitions between bands are smeared by 0.1 eV, and their lifetimes, which would smooth peaks and dips, are left out.", "A reflectance is a flat surface's at normal incidence, and the colour is that of its mirror reflection in daylight. They and ε are means over polarisations. The film is free-standing and has that mean ε, and the sunlight is AM1.5G. The sphere is far smaller than the wavelength, and a value for a range is a mean over photon energy. The dip is the lowest clear local minimum from 390 to 750 nm, and its place is only rough.", "The 4f electrons of Er are held in the core, so every transition from or to them is missing.", "The remaining notes are on the crystal's structure and ground state.", "Er is calculated as trivalent, with its 4f electrons held in the core, so their moment and levels are left out. Its PAW file is pslibrary's, regenerated with an added f projector that was set by agreement with VASP."], "caution": "Some of these results are doubtful; see the notes after them.", "structure": {"cell": {"a": 17.328, "b": 3.862, "c": 3.896}, "sites": [["Er", "4c", 0.1397, 0.25, 0.2353], ["As", "4c", 0.0016, 0.25, 0.7154], ["Se", "4c", 0.3124, 0.25, 0.2376]], "relaxed_in": "r²SCAN", "starting_structure": "a calculated one from the Materials Project"}, "values": {"unscreened_plasma_energy_of_free_electrons_eV": null, "polarisation_of_plasmon_and_onset": "none, as they are those of the mean ε", "lowest_plasmon_eV": null, "interband_onset_eV": null, "reflectance_percent": {"450 nm": 33, "550 nm": 46, "633 nm": 49, "650 nm": 50}, "permittivity_at_633_nm": {"ε1": 1.5, "ε2": 16}, "dip_in_reflectance": {"wavelength_nm": 420, "reflectance_percent": 30}, "interband_ε2": {"0.5 eV": 20, "0.75 eV": 25, "1 eV": 17, "1.25 eV": 21, "1.5 eV": 18, "2 eV": 14, "3 eV": 5.9, "5 eV": 10}, "colour_CIELAB": {"L*": 73, "a*": -2, "b*": 14, "C*": 14}, "sunlight_absorbed_by_an_opaque_piece_percent": 55, "daylight_through_a_10_nm_film_percent": 36, "width_of_hyperbolic_range_eV": 0.0, "absorption_of_a_small_sphere_in_water_um2_per_um3": {"400 to 700 nm": 15, "700 to 1350 nm": 3.2}, "mean_interband_ε2_from_800_to_2500_nm": 21}, "ground_state": {"method": "r²SCAN", "program": "our DFT code", "energy_above_hull_meV_per_atom": 0, "magnetic_order_without_4f_moments": "none"}, "notes_on_the_results": {"notes": ["In this method it is a semimetal, whose few free carriers depend on how the Fermi level is smeared. Their plasma energy comes out about 0.5 eV (0.1 along a, 0.8 along b and 0.4 along c), which is too rough to count as a value, and the plasmon gets none either.", "Up to 8 eV, the mean ε₂ of the transitions between bands has local peaks of 26 at 0.7 eV, 22 at 1.3 eV and 13 at 5.5 eV. It is already over 1 at 0.3 eV, the lowest energy that is looked at, so no onset is given.", "At 633 nm, by axis, ε is 11 + 4.7i along a, −7.3 + 18i along b and 1.0 + 24i along c. Depending on the polarisation, it reflects 31% along a, 61% along b and 56% along c, a contrast of 30 points.", "Between 0.5 and 5 eV, a small sphere of it in water absorbs with its most prominent peak at 2.68 eV, where its cross-section for each volume is 21 μm² per μm³ and ε is 0.69 + 6.7i for the polarisation that absorbs most. By 5 eV that cross-section has risen further, to 35. The sphere's plasmon needs ε₁ near −3.5 and a small ε₂.", "From 1.70 eV to 2.73 eV, ε₁ is negative for one polarisation and positive for another, and that is the widest of several such stretches. But to count as hyperbolic it has to be larger in size than ε₂ in both, and no such range is 0.05 eV wide. Within that stretch it comes nearest at 2.04 eV, where ε is 10 + 4.7i along a, −6.4 + 15i along b and 1.9 + 20i along c.", "The remaining notes are on the crystal's structure and ground state.", "The ground state's bands, in r²SCAN, touch or overlap only slightly, and that functional can close a real gap."]}, "run_times": {"this_property": ["Our DFT code, r²SCAN single point with independent-particle optics (12 atoms, 128 k-points, 94 empty bands): 40 min on 4 vCPUs (AMD EPYC)."]}}